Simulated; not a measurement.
{"formula": "Ni3Si", "space_group": "Pm-3m", "property": "relaxed structure and ground state", "method": {"name": "rev-vdW-DF2", "program": "VASP 6.6.1", "in_general": "The crystal is relaxed with density functional theory in VASP, a plane-wave PAW code, using rev-vdW-DF2, a nonlocal van der Waals functional, with spin. DFT starts from a learned potential's guess (PET-MAD or PET-OMat) where that lies near the starting structure, and from the starting structure too where the guess goes far. A few collinear magnetic orders are tried wherever a moment survives, and the relaxation keeps the starting symmetry unless such an order lowers it. All this is at 0 K, for perfectly ordered crystals, without zero-point energy, spin–orbit coupling or a Hubbard U. VASP gives the energies, forces and stresses, and our own optimiser moves the atoms and the cell, with the stress corrected for the finite cutoff."}, "values": {"volume_Å3_per_atom": 10.64, "density_g_per_cm3": 7.97, "formation_energy_eV_per_atom": -0.454, "band_gap_eV": 0.0, "magnetic_order": "none"}, "structure": {"cell": {"a": 3.491}, "sites": [["Ni", "3c", 0, 0.5, 0.5], ["Si", "1a", 0, 0, 0]], "relaxed_in": "rev-vdW-DF2", "starting_structure": "a calculated one from the Materials Project", "before_relaxation": {"space_group": "Pm-3m", "cell": {"a": 3.464}, "sites": [["Ni", "3c", 0, 0.5, 0.5], ["Si", "1a", 0, 0, 0]]}}, "notes_on_the_results": {"notes": ["Relaxed Ni₃Si: space group Pm-3m, 4 atoms in the primitive cell, 10.64 Å³ per atom, 7.97 g/cm³", "Neighbours: Ni has 8 Ni at 2.47 Å and 4 Si at 2.47 Å [cuboctahedron]. Si has 12 Ni at 2.47 Å [cuboctahedron]. The shortest Si–Si distance is 3.49 Å.", "Formation energy: −0.454 eV per atom, from ferromagnetic fcc Ni (space group Fm-3m) and Si (space group Fd-3m).", "Magnetism: no moments. No lower state came from starting with parallel spins.", "Band gap (rev-vdW-DF2): none, so it is a metal. The density of states at the Fermi level, averaged over about 0.1 eV, is 0.50 per eV per atom."]}, "run_times": {"this_calculation": ["VASP, rev-vdW-DF2 single point, 4 runs (4 atoms, light settings): from 18 s (9×9×9 k-mesh) to 28 s (9×9×9 k-mesh, spin-polarised) on 16 vCPUs (AMD EPYC), summing to 94 s.", "The learned potential PET-OMat, finite-difference Hessian to precondition DFT's relaxation, 2 runs (4 atoms): 5 s each on 4 vCPUs (AMD EPYC).", "VASP, rev-vdW-DF2 relaxation, 2 runs (4 atoms, 3 steps): 49 s (500 k-points) and 91 s (2,916 k-points) on 16 vCPUs (AMD EPYC).", "VASP, rev-vdW-DF2 single point with band energies (4 atoms, 11×11×11 k-mesh, bands at 118 k-points): 46 s on 16 vCPUs (AMD EPYC).", "Together these used 75 vCPU-minutes."]}}